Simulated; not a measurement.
{"formula": "Cs2Na2USe4", "space_group": "C2/m", "property": "Bader charges", "method": {"name": "r²SCAN+rVV10, with Bader's analysis of the density", "program": "our DFT code", "known_error": "In our tests on over 100 crystals, our DFT code's and VASP's mean charges of an element differed by 0.01 e in the median, and by about 0.3 e at most, in perchlorates, where our DFT code's match a calculation with all the electrons."}, "notes": ["Sites are numbered by element in the order of the structure's list, and are given only where an element's atoms differ by 0.05 e or more.", "A Bader charge is not an oxidation state: in a salt it's usually smaller, and in an alloy it also counts how the atoms share the space.", "Our own script averages the atoms' charges, and gives any maximum of the density on a bond between two like atoms of a non-metal or metalloid to those atoms.", "The values leave out spin–orbit coupling.", "The remaining notes are on the crystal's structure and ground state.", "A partly filled 5f shell has several states in r²SCAN, and a calculation can end in one that is up to 0.1 eV per atom above the lowest, with another gap and another ranking of the magnetic orders.", "The ground state's moments on uranium are the spins alone, without the orbital moments that spin–orbit coupling brings. The real moments on uranium, and their order, may be quite different, or they may vanish.", "r²SCAN puts the filled 5f levels of uranium too high and the empty ones too low, so the real gap may be much wider than r²SCAN's.", "With spin–orbit coupling a gap in r²SCAN+rVV10 is usually too narrow, so it needn't be nearer the real one than the gap without.", "r²SCAN+rVV10 can choose the wrong magnetic order, or give one to a crystal that really has none."], "caution": "The crystal's structure or ground state is in some doubt; see the notes after the results.", "values": {"mean_charges_e": {"Cs": 0.78, "Na": 0.81, "U": 2.0, "Se": -1.29}, "charges_of_unlike_sites_e": {"Se1": -1.34, "Se2": -1.24}, "mean_basin_volumes_Å3": {"Cs": 39.7, "Na": 9.4, "U": 21.9, "Se": 41.3}}, "structure": {"cell": {"a": 16.472, "b": 4.463, "c": 8.289, "beta": 110.1}, "sites": [["Cs", "4i", 0.1352, 0, 0.5615], ["Na", "4i", 0.3206, 0, 0.0267], ["U", "2a", 0, 0, 0], ["Se", "4i", 0.1828, 0, 0.1695], ["Se", "4i", 0.4933, 0, 0.2248]], "relaxed_in": "r²SCAN+rVV10", "starting_structure": "a calculated one from the Alexandria database"}, "ground_state": {"method": "r²SCAN+rVV10", "program": "our DFT code", "energy_above_hull_meV_per_atom": 34, "magnetic_order": "antiferromagnetic"}, "notes_on_the_results": {"notes": ["The remaining notes are on the crystal's structure and ground state.", "The ground state's band edges weren't searched for again with spin–orbit coupling, so its gap with that may be too wide."]}, "run_times": {"this_property": ["Our DFT code, r²SCAN+rVV10 single point with Bader charges (36 atoms, 60 k-points, spin-polarised): 78 min on 32 vCPUs (Intel Xeon)."]}}